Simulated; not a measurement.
{"material": "amorphous Si₀.₉Sr₀.₁O₁.₉ on GaN", "family": "amorphous insulators on GaN and silicon carbide", "design": {"channel": "GaN", "host": "Si", "guest": "Sr", "share": 0.1, "nitrogen": 0}, "what": "one cell of amorphous Si₀.₉Sr₀.₁O₁.₉", "formula": "Sr4O76Si36", "method": "Quenched from the melt with the learned potential PET-MAD, which also gave the vibrations, and relaxed with its cell in r²SCAN (our DFT code). The gap with vibrations is from one snapshot, so its difference from the gap at rest is noisy. A gap is at Γ. It passes over one filled level for every 20 anions, and up to as many empty ones that are spread over fewer than ten atoms. The optical permittivity is from r²SCAN in VASP.", "check_against_measurements": {"summary": "Barriers for holes were compared with 18 photoemission values from three groups, mostly of simple oxides on GaN. A change of insulator within one group's values was 0.63 eV off, against 1.03 eV for predicting no change, but among the metal oxides alone it was hardly better than predicting no change. Barriers for electrons failed the same check (1.6 eV off, no better than no change), and oxynitrides, the interface's own dipole and the other properties are unchecked.", "properties": {"barrier for holes": {"bar": "missed, with an error in a change of 0.63 eV, where 0.5 was allowed and predicting no change gives 1.03", "least_change_taken_as_resolved": "0.65 eV"}}, "failed": {"barrier for electrons": "an error in a change of 1.63 eV, against a bar of 0.50 and 1.60 for predicting no change"}}, "known_limit": "Against 12 measured cases on GaN and SiC, ten of this method's conduction edges were within about 0.8 eV, as often high as low. MgO's was about 3 eV too low, and that of an oxide of Al and Ti 1.5 eV too high. So a change in the barrier for electrons between insulators was no better than predicting none.", "caveats": ["By our own rule, a cell is partly crystallised if its cations' strongest Bragg peak is over half a perfect crystal's. Glassy ones have 0.15 to 0.4 of it, and some lie between.", "The hybrid's gaps of these glasses can miss those of real films by about 2 eV either way. Silica's is 9.9 eV against a measured 8.9 (Afanas'ev and Stesmans, 2000), and MgO's barriers on GaN are 2.3 eV for holes and 0.1 for electrons, against a measured 1.2 and 2.8 (Supardan and colleagues, 2019)."], "quench_ps": 13.8, "partly_crystallised": false, "density_g_cm3": 2.651, "optical_permittivity_zz": 2.337, "gap_ev": {"r2scan": 4.74, "hse06": 5.826, "dielectric_dependent_pbe0": 8.371, "dielectric_dependent_pbe0_with_vibrations": 8.158}, "cations": {"Si": {"anions_around": 4.056, "median_bond_angstrom": 1.622}, "Sr": {"anions_around": 6.75, "median_bond_angstrom": 2.676}}, "largest_force_left_ev_angstrom": 0.195, "structure_from_learned_potential": {"lattice_angstrom": [[11.908, 0.0, 0.0], [0.0, 11.908, 0.0], [0.0, 0.0, 11.908]], "sites_fractional": [["O", 0.3047, 0.5161, 0.8381], ["O", 0.1065, 0.4503, 0.0755], ["O", 0.9293, 0.4953, 0.9725], ["O", 0.1378, 0.4308, 0.2897], ["Si", 0.2563, 0.2367, 0.5858], ["O", 0.558, 0.2449, 0.5787], ["O", 0.0928, 0.9227, 0.7851], ["Si", 0.7038, 0.1962, 0.2307], ["Si", 0.7486, 0.4171, 0.7646], ["Si", 0.6574, 0.7985, 0.5726], ["O", 0.9598, 0.9682, 0.9515], ["Si", 0.6193, 0.9525, 0.1598], ["Si", 0.2422, 0.7284, 0.2602], ["O", 0.5944, 0.6674, 0.108], ["Si", 0.8807, 0.8828, 0.4936], ["O", 0.0251, 0.6447, 0.4077], ["Si", 0.9032, 0.5095, 0.5879], ["Si", 0.4013, 0.4057, 0.1476], ["Si", 0.0248, 0.3959, 0.9852], ["Si", 0.9109, 0.5963, 0.3528], ["O", 0.8508, 0.5449, 0.4654], ["O", 0.9669, 0.3318, 0.4162], ["O", 0.9679, 0.2764, 0.0129], ["O", 0.8427, 0.8938, 0.3634], ["Si", 0.0971, 0.7488, 0.4561], ["Si", 0.2809, 0.7552, 0.6343], ["O", 0.4582, 0.1279, 0.3338], ["O", 0.687, 0.0618, 0.1985], ["O", 0.931, 0.4906, 0.2694], ["O", 0.4735, 0.1422, 0.9362], ["O", 0.3908, 0.6759, 0.6149], ["Si", 0.1607, 0.2449, 0.8367], ["O", 0.1566, 0.2727, 0.5016], ["O", 0.5167, 0.3364, 0.3983], ["O", 0.1966, 0.8454, 0.9692], ["O", 0.2801, 0.8119, 0.1609], ["Si", 0.5016, 0.5957, 0.632], ["Si", 0.4678, 0.0069, 0.955], ["O", 0.9768, 0.1966, 0.5984], ["O", 0.4779, 0.0043, 0.6026], ["O", 0.5118, 0.9344, 0.2459], ["O", 0.6439, 0.3341, 0.7467], ["O", 0.8602, 0.0105, 0.539], ["O", 0.5735, 0.9631, 0.0326], ["O", 0.304, 0.0165, 0.1983], ["Si", 0.1455, 0.8098, 0.8522], ["O", 0.582, 0.2527, 0.2033], ["O", 0.7064, 0.8499, 0.1926], ["O", 0.5026, 0.5171, 0.9606], ["O", 0.7987, 0.8001, 0.5692], ["O", 0.1218, 0.976, 0.1094], ["O", 0.165, 0.801, 0.353], ["Sr", 0.1325, 0.5531, 0.7562], ["Si", 0.2485, 0.9212, 0.0848], ["O", 0.5072, 0.4845, 0.5511], ["O", 0.2891, 0.1064, 0.5652], ["Sr", 0.6432, 0.0484, 0.4396], ["O", 0.346, 0.6745, 0.3215], ["O", 0.0941, 0.3638, 0.869], ["O", 0.0778, 0.1386, 0.8508], ["O", 0.613, 0.6735, 0.6075], ["Si", 0.3996, 0.0088, 0.2877], ["Si", 0.7977, 0.4694, 0.9487], ["O", 0.9338, 0.0853, 0.1318], ["Si", 0.4315, 0.4826, 0.8495], ["O", 0.7641, 0.1798, 0.6315], ["O", 0.2967, 0.8846, 0.6007], ["O", 0.407, 0.3251, 0.0413], ["O", 0.0476, 0.717, 0.8547], ["O", 0.5187, 0.4713, 0.1699], ["O", 0.3685, 0.9581, 0.4115], ["O", 0.2026, 0.2587, 0.7087], ["O", 0.3577, 0.3227, 0.5632], ["O", 0.3031, 0.496, 0.1438], ["Si", 0.0285, 0.3031, 0.5313], ["Si", 0.4826, 0.2571, 0.2949], ["Si", 0.1744, 0.5063, 0.1801], ["Si", 0.3996, 0.2563, 0.9281], ["O", 0.4409, 0.3427, 0.8317], ["O", 0.4832, 0.9479, 0.8305], ["Si", 0.9225, 0.2187, 0.1269], ["Si", 0.8317, 0.8259, 0.2436], ["O", 0.3722, 0.3163, 0.2466], ["Si", 0.6421, 0.2171, 0.6805], ["O", 0.9425, 0.6105, 0.6636], ["Si", 0.3553, 0.9899, 0.5419], ["O", 0.6111, 0.8406, 0.4566], ["O", 0.1519, 0.6369, 0.2046], ["O", 0.8073, 0.3539, 0.8722], ["Si", 0.4854, 0.3517, 0.5274], ["Sr", 0.5333, 0.708, 0.2911], ["O", 0.7515, 0.5407, 0.8339], ["Si", 0.5817, 0.5433, 0.0683], ["O", 0.802, 0.4344, 0.643], ["O", 0.0139, 0.4222, 0.5986], ["O", 0.8434, 0.6937, 0.2827], ["O", 0.0081, 0.8411, 0.5081], ["O", 0.2683, 0.2211, 0.9128], ["O", 0.7923, 0.2507, 0.1425], ["O", 0.1771, 0.704, 0.5592], ["Si", 0.8798, 0.1091, 0.6322], ["O", 0.7081, 0.4832, 0.0459], ["O", 0.9257, 0.8679, 0.1543], ["O", 0.2399, 0.7536, 0.7635], ["Si", 0.5485, 0.9827, 0.7185], ["Si", 0.9902, 0.9705, 0.0873], ["Si", 0.0109, 0.3821, 0.2986], ["O", 0.5108, 0.5454, 0.755], ["O", 0.3503, 0.9717, 0.0045], ["O", 0.7345, 0.1976, 0.3589], ["Sr", 0.8659, 0.7352, 0.7841], ["O", 0.0013, 0.275, 0.2195], ["O", 0.9096, 0.0447, 0.7487], ["O", 0.6375, 0.8844, 0.6821], ["O", 0.6057, 0.1036, 0.7448], ["Si", 0.014, 0.0204, 0.8364]]}, "structure_after_r2scan": {"lattice_angstrom": [[11.678, 0.27, 0.022], [0.27, 11.364, 0.005], [0.022, 0.005, 12.172]], "sites_fractional": [["O", 0.3138, 0.539, 0.7833], ["O", 0.0824, 0.5039, 0.0519], ["O", 0.9062, 0.5211, 0.9333], ["O", 0.1548, 0.3824, 0.221], ["Si", 0.2675, 0.2277, 0.6442], ["O", 0.5982, 0.2204, 0.5599], ["O", 0.1364, 0.9399, 0.8031], ["Si", 0.7086, 0.2013, 0.2531], ["Si", 0.6796, 0.4482, 0.762], ["Si", 0.6577, 0.7804, 0.5625], ["O", 0.9568, 0.9421, 0.9387], ["Si", 0.6147, 0.9542, 0.1597], ["Si", 0.2426, 0.7108, 0.2714], ["O", 0.5385, 0.7446, 0.0923], ["Si", 0.8809, 0.878, 0.4936], ["O", 0.0235, 0.6298, 0.4288], ["Si", 0.863, 0.502, 0.5862], ["Si", 0.4167, 0.4395, 0.1444], ["Si", 0.005, 0.4264, 0.9759], ["Si", 0.9153, 0.5808, 0.3633], ["O", 0.8269, 0.5458, 0.4608], ["O", 0.0814, 0.2995, 0.4094], ["O", 0.9498, 0.3151, 0.0321], ["O", 0.8529, 0.8886, 0.3636], ["Si", 0.0993, 0.7374, 0.4667], ["Si", 0.2951, 0.7485, 0.6227], ["O", 0.4117, 0.1547, 0.2496], ["O", 0.6642, 0.075, 0.2052], ["O", 0.9541, 0.4627, 0.2965], ["O", 0.4604, 0.1425, 0.9364], ["O", 0.4056, 0.6597, 0.6009], ["Si", 0.1609, 0.241, 0.8802], ["O", 0.1676, 0.3204, 0.5998], ["O", 0.4343, 0.2624, 0.4336], ["O", 0.2234, 0.8117, 0.965], ["O", 0.2679, 0.7765, 0.1579], ["Si", 0.5146, 0.5704, 0.6115], ["Si", 0.4697, 0.0009, 0.9576], ["O", 0.0102, 0.1627, 0.5761], ["O", 0.469, 0.0048, 0.6125], ["O", 0.5038, 0.9374, 0.2415], ["O", 0.6205, 0.3174, 0.7415], ["O", 0.8483, 0.006, 0.5475], ["O", 0.5846, 0.9713, 0.0315], ["O", 0.2789, 0.9805, 0.2067], ["Si", 0.1796, 0.8047, 0.8422], ["O", 0.5914, 0.2823, 0.2763], ["O", 0.7096, 0.8504, 0.201], ["O", 0.4879, 0.5748, 0.9372], ["O", 0.7997, 0.7876, 0.5597], ["O", 0.1188, 0.9616, 0.0841], ["O", 0.1632, 0.7889, 0.362], ["Sr", 0.1245, 0.5333, 0.721], ["Si", 0.2501, 0.8952, 0.0825], ["O", 0.5084, 0.4505, 0.5403], ["O", 0.2689, 0.1058, 0.5755], ["Sr", 0.6322, 0.0434, 0.4306], ["O", 0.3544, 0.6614, 0.3305], ["O", 0.0848, 0.3691, 0.8736], ["O", 0.0671, 0.1415, 0.894], ["O", 0.6239, 0.6441, 0.5784], ["Si", 0.3849, 0.0181, 0.2726], ["Si", 0.7664, 0.5276, 0.9255], ["O", 0.9198, 0.0884, 0.0934], ["Si", 0.4284, 0.5016, 0.8408], ["O", 0.8028, 0.1986, 0.6581], ["O", 0.3028, 0.8707, 0.5561], ["O", 0.4465, 0.3201, 0.0755], ["O", 0.078, 0.7174, 0.8175], ["O", 0.5219, 0.5258, 0.1441], ["O", 0.3881, 0.0076, 0.4086], ["O", 0.2327, 0.2092, 0.7701], ["O", 0.3899, 0.2874, 0.6389], ["O", 0.2997, 0.5001, 0.0968], ["Si", 0.0487, 0.2914, 0.5361], ["Si", 0.4575, 0.2726, 0.3029], ["Si", 0.1734, 0.5019, 0.1516], ["Si", 0.3981, 0.2678, 0.9628], ["O", 0.4296, 0.3625, 0.8704], ["O", 0.491, 0.9456, 0.8336], ["Si", 0.9089, 0.2251, 0.126], ["Si", 0.8395, 0.8205, 0.2458], ["O", 0.3939, 0.3948, 0.2679], ["Si", 0.6663, 0.2044, 0.6775], ["O", 0.9287, 0.5937, 0.6579], ["Si", 0.3542, 0.9966, 0.5369], ["O", 0.6068, 0.8348, 0.4534], ["O", 0.1523, 0.6109, 0.2328], ["O", 0.7219, 0.4013, 0.8864], ["Si", 0.4852, 0.3109, 0.5459], ["Sr", 0.536, 0.7112, 0.2898], ["O", 0.7308, 0.5918, 0.8096], ["Si", 0.5587, 0.618, 0.0448], ["O", 0.7513, 0.4503, 0.6465], ["O", 0.9551, 0.3896, 0.5721], ["O", 0.857, 0.6805, 0.2791], ["O", 0.0124, 0.8399, 0.5195], ["O", 0.2581, 0.2531, 0.9731], ["O", 0.7776, 0.2631, 0.1543], ["O", 0.1827, 0.6886, 0.5676], ["Si", 0.9023, 0.1009, 0.6308], ["O", 0.6989, 0.5861, 0.0278], ["O", 0.9263, 0.8635, 0.1513], ["O", 0.2821, 0.7759, 0.7504], ["Si", 0.5509, 0.9689, 0.7173], ["Si", 0.9841, 0.9615, 0.0717], ["Si", 0.0438, 0.3481, 0.2906], ["O", 0.5388, 0.5189, 0.7404], ["O", 0.3571, 0.9615, 0.0177], ["O", 0.7701, 0.1705, 0.3641], ["Sr", 0.88, 0.7488, 0.7752], ["O", 0.9879, 0.2397, 0.2317], ["O", 0.9389, 0.0314, 0.7427], ["O", 0.6253, 0.8511, 0.678], ["O", 0.6357, 0.0774, 0.7277], ["Si", 0.0277, 0.016, 0.8461]]}, "run_times": ["r²SCAN and HSE06 on the channel's crystal in our DFT code (4 atoms): 11 s on 16 vCPUs (Intel Xeon).", "melt, quench and vibrations of the glass with PET-MAD, 6 runs (116 atoms): 1,965 to 3,151 s each on 4 vCPUs (AMD EPYC).", "r²SCAN relaxation of the glass in our DFT code, 6 runs (116 atoms): 172 to 852 s each on 16 vCPUs (AMD EPYC, Intel Xeon).", "levels of the glass in our DFT code, once with HSE06 and twice with dielectric-dependent PBE0, 6 runs (116 atoms): 213 to 547 s each on 16 vCPUs (AMD EPYC, Intel Xeon).", "melt and quench of the insulator on the channel with PET-MAD, 10 runs (296 atoms): 1,206 to 2,821 s each on 16 vCPUs (AMD EPYC).", "r²SCAN relaxation of the stack in our DFT code, 10 runs (386 atoms): 437 to 824 s each on 16 vCPUs (AMD EPYC, Intel Xeon)."]}